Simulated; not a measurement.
{"formula": "CeNiSn", "space_group": "Pnma", "property": "optical response and colour of a metal", "method": {"name": "r²SCAN", "program": "dft", "known_error": "In our tests on 21 metals, its reflectance near 633 nm missed the measured one by 4 percentage points in the median, but by 19 to 28 in copper, TiN and AuAl₂, and in an earlier test by 38 in VN."}, "notes": ["The spectrum is that of independent particles, without local fields or spin–orbit coupling. The free electrons' damping isn't calculated, but taken as 0.1 eV. The transitions between bands are smeared by 0.1 eV, and their lifetimes, which would smooth peaks and dips, are left out.", "A reflectance is a flat surface's at normal incidence, and the colour is that of its mirror reflection in daylight. They and ε are means over polarisations. The film is free-standing and has that mean ε, and the sunlight is AM1.5G. The sphere is far smaller than the wavelength, and a value for a range is a mean over photon energy.", "These are the figures of the magnetic order that is given, and can change much with that order. The plasma energy and colour can be far off if the moments are false. Correlation, which makes the electrons of a narrow f band heavier, is left out, so the real plasma energies are probably lower. r²SCAN misplaces the f levels of Ce, so the transitions from or to them are unreliable.", "The lowest plasmon is taken as the first energy at which ε₁ rises through zero with an ε₂ under 2, or under 5 if that zero is sharp. The strongest peak of energy loss can lie far higher. Over 8 eV ε₁ often grazes zero, so the plasmon can be many eV wide, and another zero could have counted. Its energy hasn't been tested against measurement.", "The remaining notes are on the crystal's structure and ground state.", "A real form can lie above another if it is made at high pressure or temperature. DFT can also misrank two forms, as r²SCAN puts rutile above anatase, and hcp Co above bcc.", "r²SCAN leaves the 4f electron of trivalent Ce at the Fermi level, which can make an insulator a metal. A partly filled 4f shell has several states in r²SCAN, and a calculation can end in one that is up to 0.1 eV per atom above the lowest.", "r²SCAN can give a metal moments that are too large, or that the real one lacks, and can choose the wrong order."], "caution": "The crystal's structure or ground state is in some doubt; see the notes after the results.", "structure": {"cell": {"a": 7.575, "b": 4.642, "c": 7.377}, "sites": [["Ce", "4c", 0.0264, 0.25, 0.1935], ["Ni", "4c", 0.312, 0.25, 0.9258], ["Sn", "4c", 0.1809, 0.25, 0.5973]], "relaxed_in": "r²SCAN", "starting_structure": "a measured one from the Crystallography Open Database"}, "values": {"unscreened_plasma_energy_of_free_electrons_eV": 1.81, "least_unscreened_plasma_energy_over_polarisations_eV": 1.53, "polarisation_of_plasmon_and_onset": "along b", "lowest_plasmon_eV": 13.82, "interband_onset_eV": null, "reflectance_percent": {"450 nm": 44, "550 nm": 46, "633 nm": 51, "650 nm": 51}, "permittivity_at_633_nm": {"ε1": 3.2, "ε2": 20}, "interband_ε2": {"0.5 eV": 34, "0.75 eV": 25, "1 eV": 27, "1.25 eV": 23, "1.5 eV": 20, "2 eV": 19, "3 eV": 14, "5 eV": 8.8}, "colour_CIELAB": {"L*": 74, "a*": 2, "b*": 3, "C*": 4}, "sunlight_absorbed_by_an_opaque_piece_percent": 49, "daylight_through_a_10_nm_film_percent": 28, "width_of_hyperbolic_range_eV": 0.0, "absorption_of_a_small_sphere_in_water_um2_per_um3": {"400 to 700 nm": 14, "700 to 1350 nm": 5.3}, "mean_interband_ε2_from_800_to_2500_nm": 25}, "ground_state": {"method": "r²SCAN", "program": "dft", "energy_above_hull_meV_per_atom": 27, "magnetic_order": "antiferromagnetic", "kind_of_order_is_decided_in_this_method": false}, "notes_on_the_results": {"notes": ["The free electrons' plasma energy is 1.81 eV (1.5 along a, 2.1 along b and 1.7 along c). The plasmon is given for light polarised along b, where the crystal conducts best. That polarisation's ε₁ first rises through zero at 0.61 eV, but with an ε₂ of 17 that is too damped to count as a plasmon. The lowest zero that is sharp, or has little loss, is the plasmon at 13.82 eV.", "For light polarised along b, the ε₂ of the transitions between bands is already over 1 at 0.3 eV, the lowest energy that is looked at, so no onset is given. A clear window, in which it stays under 1 just above the plasmon, is looked for only where the plasmon lies under 5 eV.", "At 633 nm, depending on the polarisation, it reflects 51% along a, 48% along b and 53% along c, a contrast of 5 points.", "The absorption of a small sphere of it in water has no strong, clear peak between 0.5 and 5 eV, but rises to 56 μm² per μm³ by 5 eV. The sphere's plasmon needs ε₁ near −3.5 and a small ε₂.", "From 3.24 eV to 4.15 eV, ε₁ is negative for one polarisation and positive for another, and that is the widest of several such stretches. But to count as hyperbolic it has to be larger in size than ε₂ in both, and no such range is 0.05 eV wide. Within that stretch it comes nearest at 3.80 eV, where ε is −1.2 + 11i along a, 1.4 + 13i along b and −1.1 + 13i along c.", "The remaining notes are on the crystal's structure and ground state.", "The crystal lies 27 meV per atom above another structure of this formula, one built by analogy with a form of ThNiSn, in space group F-43m.", "The magnetic order is undecided, since the lowest states are too close to rank with confidence."]}, "run_times": {"this_property": ["r²SCAN single point with independent-particle optics (24 atoms, 192 k-points, 282 empty bands, spin-polarised): 7.0 h on 16 vCPUs (AMD EPYC)."]}}